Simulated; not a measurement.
{"formula": "Ba3YScS6", "space_group": "R-3c", "property": "band gap under pressure", "method": {"name": "r²SCAN+rVV10, from cells of slightly less and more volume with the shape and atoms relaxed, at 0 K", "program": "dft", "known_error": "In our tests of r²SCAN on nine mostly stiff crystals without moments, the gap's dE/d ln V was on average 1.0 eV from the measured one and its dE/dP 7 meV per GPa, though a soft crystal's error per GPa can be many times that."}, "notes": ["The remaining notes are on the crystal's structure and ground state.", "The gap in r²SCAN+rVV10 is typically 20 to 30% too narrow, by our tests."], "caution": "Some of these results are doubtful; see the notes after them.", "values": {"gap_slope_with_pressure_meV_per_GPa": -17.0, "gap_slope_with_log_volume_eV": 0.95, "least_direct_gap_slope_with_log_volume_eV": 1.06, "hydrostatic_bulk_modulus_GPa": 55.7}, "structure": {"cell": {"a": 12.074, "c": 13.773}, "sites": [["Ba", "18e", 0.377, 0, 0.25], ["Y", "6a", 0, 0, 0.25], ["Sc", "6b", 0, 0, 0], ["S", "36f", 0.0244, 0.1798, 0.3847]], "relaxed_in": "r²SCAN+rVV10", "starting_structure": "a guess, made by putting other elements into another crystal's structure, and relaxing or resizing it with learned potentials"}, "ground_state": {"method": "r²SCAN+rVV10", "program": "dft", "energy_above_hull_meV_per_atom": 0, "band_gap_eV": 2.38, "magnetic_order": "none"}, "notes_on_the_results": {"notes": ["With 2% less and more volume (steps of 0.02 in ln V), and the shape and atoms relaxed, the pressure changes by +1.16 and −1.07 GPa, which is a bulk modulus of 55.7 GPa. Each 1% of volume changes a by 0.36% and c by 0.27%.", "The r²SCAN+rVV10 gap changes by −20 meV when squeezed and by +18 meV when stretched, so dE/d ln V is 0.95 eV and dE/dP is −17.0 meV per GPa.", "The least direct gap changes by −22 meV when squeezed and by +20 meV when stretched, so its dE/d ln V is 1.06 eV and its dE/dP is −19.0 meV per GPa.", "A slope of under 1 eV in the volume is within the method's error, so even its sign is unsure."]}, "run_times": {"this_property": ["r²SCAN+rVV10 relaxation in a fixed cell, 5 runs (22 atoms, 80 k-points): from 14 s (1 step) to 26 s (3 steps) on 16 vCPUs (AMD EPYC), summing to 96 s.", "r²SCAN+rVV10 single point with band energies, 3 runs (22 atoms, 3×3×3 k-mesh, bands at 25 k-points): 12 to 13 s each on 16 vCPUs (AMD EPYC), summing to 37 s.", "Together these used 35 vCPU-minutes."]}}